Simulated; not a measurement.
{"formula": "SrMg(CO3)2", "space_group": "R-3", "property": "electronic permittivity and Born charges", "method": {"name": "HSE06 perturbation theory, with the ions held, on the structure from r²SCAN", "program": "dft", "known_error": "In our tests of HSE06 on 19 crystals without moments, the electronic permittivity was typically 2% from the measured one, and at worst 35% too low."}, "notes": ["The indices and the reflectance, at normal incidence, hold well below the gap and above the vibrations, and the polarisability is by Clausius and Mossotti's relation. A single permittivity is a mean over directions, and the single index and the reflectance follow from the mean electronic permittivity. The principal indices are listed lowest first, and the birefringence is their spread.", "Tensors have x along a and y in the plane of a and b, and a Born tensor is that of the atom at its site's listed position, with a row for each direction of the field.", "The structure's stability wasn't tested in HSE06.", "The remaining notes are on the crystal's structure and ground state.", "The gap in r²SCAN is typically 20 to 30% too narrow, by our tests."], "structure": {"cell": {"a": 4.912, "c": 16.458}, "sites": [["Sr", "3a", 0, 0, 0], ["Mg", "3b", 0, 0, 0.5], ["C", "6c", 0, 0, 0.2397], ["O", "18f", 0.0469, 0.4406, 0.908]], "relaxed_in": "r²SCAN", "starting_structure": "a calculated one, made by putting other elements into a structure from the Materials Project or the Crystallography Open Database and relaxing it with the learned potential PET-OMat"}, "values": {"electronic_permittivity": 2.56, "refractive_index": 1.6, "principal_refractive_indices": [1.49, 1.652, 1.652], "birefringence": 0.162, "reflectance_below_the_gap": 0.053, "electronic_polarisability_Å3_per_formula_unit": 9.36, "electronic_permittivity_tensor": [[2.73, 0, 0], [0, 2.73, 0], [0, 0, 2.22]], "born_charges_e": [{"site": "Sr", "mean": 2.49, "tensor": [[2.5, 0.14, 0], [-0.14, 2.5, 0], [0, 0, 2.47]]}, {"site": "Mg", "mean": 2.3, "tensor": [[2.41, -0.22, 0], [0.22, 2.41, 0], [0, 0, 2.09]]}, {"site": "C", "mean": 2.21, "tensor": [[3.12, -0.06, 0], [0.06, 3.12, 0], [0, 0, 0.41]]}, {"site": "O", "mean": -1.54, "tensor": [[-1.74, -0.58, -0.08], [-0.64, -1.97, 0.15], [-0.12, 0.08, -0.9]]}]}, "ground_state": {"method": "r²SCAN", "program": "dft", "energy_above_hull_meV_per_atom": 10, "magnetic_order": "none"}, "run_times": {"this_property": ["HSE06 single point (10 atoms, 25 k-points): 6 s on 16 vCPUs (AMD EPYC).", "HSE06 DFPT permittivity and Born charges with their ground state (10 atoms, 25 k-points, further k-points of its own for the field's response): 20 s on 16 vCPUs (AMD EPYC).", "Together these used 6.9 vCPU-minutes."]}}